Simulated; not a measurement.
{"formula": "AgMg2GaS4", "space_group": "I-42m", "property": "second-order optical susceptibility", "method": {"name": "r²SCAN perturbation theory to third order, for the electrons at low frequency with the ions held", "program": "The DFT code, with our own scripts for the figures over directions", "known_error": "In our tests on 17 crystals with gaps over 1.5 eV in r²SCAN, a main entry was typically 15% from the one measured with infrared light and at worst 3 times it, in NaNO₂, and small entries were far rougher."}, "notes": ["The response has local fields but no excitons, and keeps r²SCAN's own gap, which is about 2.7 eV on its k-mesh, though a mesh can miss the band edges.", "d is half of χ⁽²⁾, in Voigt's notation with x, y and z along a, b and c. Symmetry, and Kleinman's at low frequency, gives the entries that aren't listed, and all change sign in the inverted crystal.", "A powder's d is Kurtz and Perry's root mean square over orientations, which ignores phase matching. The largest d is a size, without its sign.", "The remaining notes are on the crystal's structure and ground state.", "r²SCAN puts Cu's and Ag's filled d levels too high, so such a compound's gap is typically 0.6 to 1.1 eV too narrow, and can close."], "values": {"powder_d_pm_per_V": 3.21, "largest_d_with_pump_and_harmonic_polarised_alike_pm_per_V": 4.39, "light_polarised_for_that_d": "at θ = 55° from z and φ = 45° from x", "d_pm_per_V": {"d14": -3.8}, "refractive_indices_for_light_polarised": {"across c": 2.204, "along c": 2.141}, "miller_ratio_pm_per_V": 0.06}, "structure": {"cell": {"a": 5.737, "c": 10.749}, "sites": [["Ag", "2a", 0, 0, 0], ["Mg", "4d", 0, 0.5, 0.25], ["Ga", "2b", 0, 0, 0.5], ["S", "8i", 0.2285, 0.2285, 0.3763]], "relaxed_in": "r²SCAN", "starting_structure": "a calculated one from the Alexandria database"}, "ground_state": {"method": "r²SCAN", "program": "dft", "energy_above_hull_meV_per_atom": 12, "magnetic_order": "none"}, "notes_on_the_results": {"notes": ["Miller's ratio is the powder's d over the cube of the mean linear susceptibility. The run bounds its own numerical error at 0.01 pm/V in an entry of d."]}, "run_times": {"this_property": ["r²SCAN DFPT Raman tensors and χ⁽²⁾ with their ground state (8 atoms, 4×4×4 k-mesh, 7×7×7 k-mesh for the density and further k-points of its own for the field's response): 72 s on 16 vCPUs (AMD EPYC)."]}}